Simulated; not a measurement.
{"formula": "CuMn2O4", "space_group": "I4_1/amd", "property": "band gap", "method": {"name": "HSE06, without phonons or spin–orbit coupling", "program": "dft", "known_error": "In our tests on 44 magnetic insulators of 3d metals, HSE06 missed the measured gap, mostly an edge of absorption, by 0.7 eV on average, and was usually too wide."}, "notes": ["Those differ slightly, which adds to the error of any difference between the runs, and can by itself fail a check.", "The least direct gap is taken within one spin.", "HSE06's band edges were sought on its k-mesh, at points where the ground state's bands lie at or near their edges, and where its own levels pointed to a narrower gap. So a place that symmetry doesn't fix is usually taken from those bands, and is only rough.", "HSE06 can hold up moments and open a false gap in a compound that is really a metal, as many with one d electron or a mixed valence are.", "Coordinates of k are in the reciprocal axes of the conventional cell.", "The remaining notes are on the crystal's structure and ground state.", "r²SCAN binds monovalent Cu in oxides too weakly against divalent Cu and the metal, by about 0.1 eV for each Cu atom in our test against measurement. So it makes Cu₂O unstable against CuO and Cu, though the real one is stable.", "r²SCAN+U can choose the wrong magnetic order, or give one to a crystal that really has none.", "With a U, an order of the d orbitals can distort a crystal far more than it really does."], "caution": "The crystal's structure or ground state is in some doubt; see the notes after the results.", "structure": {"origin_choice": 2, "cell": {"a": 5.797, "c": 8.796}, "sites": [["Cu", "4a", 0, 0.75, 0.125], ["Mn", "8d", 0, 0, 0.5], ["O", "16h", 0, 0.0261, 0.2574]], "relaxed_in": "r²SCAN+U (U = 1.7 eV on Mn)", "starting_structure": "a calculated one from the Materials Project"}, "values": {"band_gap_eV": 0.75, "gap_type": "indirect", "valence_top_at": "Γ", "conduction_bottom_at": "near k = (0, 0, 0.8)", "least_direct_gap_eV": 1.23, "least_direct_gap_at": "Γ", "sizes_of_the_largest_moments_within_atomic_spheres_μB": {"Mn": 3.35, "Cu": 0.69}}, "ground_state": {"method": "r²SCAN+U", "program": "dft", "energy_above_hull_meV_per_atom": 33, "band_gap_eV": 0.0, "magnetic_order": "ferrimagnetic", "kind_of_order_is_decided_in_this_method": false}, "notes_on_the_results": {"notes": ["Both edges belong to the majority spin.", "The structure was relaxed as a metal's, since r²SCAN+U leaves it no gap.", "The remaining notes are on the crystal's structure and ground state.", "The crystal's relaxation began in space group Fd-3m with 14 atoms in the primitive cell, and didn't keep that symmetry.", "The crystal comes out as a metal with its U, which suits insulators: a U favours moments, and an order of charges or orbitals that would open a gap can be missed."]}, "run_times": {"this_property": ["HSE06 single point with band energies, 2 runs (14 atoms, 5×5×5 k-mesh, spin-polarised): 57 s (bands at 3 k-points) and 63 s (bands at 7 k-points) on 16 vCPUs (AMD EPYC).", "PBEsol+U single point, 2 runs (14 atoms, 16 k-points, spin-polarised): 5 to 6 s each on 4 vCPUs (AMD EPYC).", "PBEsol+U search for the lowest filling of the orbitals (14 atoms, 16 k-points, spin-polarised, light settings): 4 s on 4 vCPUs (AMD EPYC).", "HSE06 single point with band energies (14 atoms, 5×5×5 k-mesh, bands at 7 k-points, spin-polarised): 6.2 min on 16 vCPUs (AMD EPYC).", "Together these used 2.2 vCPU-hours."]}}